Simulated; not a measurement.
{"formula": "Ga2S3", "space_group": "Cc", "property": "point defect", "of": {"defect": "Cr on Ga's site", "site": ["Ga", "4a", 0.159, 0.4024, 0.4902]}, "method": {"name": "HSE06 supercell at one k-point, with the atoms held where r²SCAN left them after a search in PBEsol, and corrected for its size", "program": "VASP 6.6.1, with our DFT code for the band gap and the permittivities, and pydefect 0.10.1 for the correction", "known_error": "Twelve levels of V to Ni in five semiconductors, none an oxide or halide, lay 0.2 eV too near the valence band on average and up to 0.75."}, "notes": ["Where Cr has a partly filled d or f shell, its levels are less sure, since its structures and spins are r²SCAN's, and a hybrid too can misplace such a shell.", "Only the nearest neighbours are listed, so longer bonds may be left out.", "The remaining notes are on the crystal's structure and ground state.", "The gap in r²SCAN is typically 20 to 30% too narrow, by our tests."], "caution": "Some of these results are doubtful; see the notes after them.", "structure": {"cell": {"a": 11.254, "b": 6.459, "c": 7.059, "beta": 121.07}, "sites": [["Ga", "4a", 0, 0.0663, 0], ["Ga", "4a", 0.159, 0.4024, 0.4902], ["S", "4a", 0.0304, 0.4128, 0.1076], ["S", "4a", 0.202, 0.0894, 0.6343], ["S", "4a", 0.3631, 0.4129, 0.117]], "relaxed_in": "r²SCAN", "starting_structure": "a measured one from the Crystallography Open Database"}, "values": {"host_band_gap_eV": 2.94, "stable_charges": [1, 0, -1], "transition_levels": [{"charges": "+1/0", "above_valence_band_eV": 0.28, "below_conduction_band_eV": 2.67}, {"charges": "0/-1", "above_valence_band_eV": 1.37, "below_conduction_band_eV": 1.58}]}, "ground_state": {"method": "r²SCAN", "program": "our DFT code", "energy_above_hull_meV_per_atom": 0, "magnetic_order": "none"}, "notes_on_the_results": {"notes": ["Charges from +3 to −3 were calculated, in a supercell of 50 atoms whose images lie 9.7 Å apart. There, at one mean-value k-point, away from Γ, VASP relaxed 40 defect structures with PBEsol, and then, with r²SCAN, the best at each charge that the defect held. A relaxation stops, often at its first step in the second functional, once it is predicted to gain under 4 meV more in the first or 8 meV in the second, and that gain is counted. One that runs out of steps may have up to 50 meV left. The size correction (after Kumagai and Oba) uses a static permittivity of 7.8 to 11.7 by axis. Of two sites it is on the one that is lowest at a charge of +3, by 0.15 eV in PBEsol. Its other charges were started only there, and on another site its levels may differ.", "VASP then ran HSE06 on four of the defect's structures and on the perfect cell, with the atoms held. Those are the states that were stable in r²SCAN or might become so, and the hybrid hasn't tested any other charge. The valence-band top is the perfect cell's highest level, moved by r²SCAN's step from its k-point to the true top, and the gap of 2.9 eV is HSE06's by our DFT code.", "As the Fermi level rises through the gap, the defect's charge goes from +1 to 0, then −1. (+1/0) lies 0.28 eV above the valence-band top and 2.67 eV below the conduction-band bottom. (0/−1) lies 1.37 eV above the valence-band top and 1.58 eV below the conduction-band bottom.", "Counting from the valence-band top, the study from r²SCAN's energies, in the same gap, has (+1/0) at 0.63 eV; (0/−1) at 1.64 eV; (−1/−2) at 2.82 eV.", "At a charge of +1, with two unpaired electrons and 81% of the atoms' spin on one Cr, it has 4 S at 2.11 to 2.25 Å, where Ga had 4 S at 2.20 to 2.33 Å. At a charge of 0, with three unpaired electrons and 89% of the atoms' spin on one Cr, it has 4 S at 2.17 to 2.36 Å, where Ga had 4 S at 2.20 to 2.33 Å. At a charge of −1, with four unpaired electrons and 95% of the atoms' spin on one Cr, it has 4 S at 2.27 to 2.42 Å, where Ga had 4 S at 2.20 to 2.33 Å.", "HSE06 often makes so wide a gap too narrow, by a few tenths of an eV or, in the widest, by over 2 eV, so levels may lie further from one edge or both than is given, and one just inside the true gap may be missed."]}, "run_times": {"this_property": ["Our DFT code, r²SCAN single point (10 atoms, 48 k-points): 10 s on 4 vCPUs (AMD EPYC).", "Our DFT code, HSE06 single point with band energies (10 atoms, 48 k-points, bands at 3 k-points): 65 s on 16 vCPUs (AMD EPYC).", "Our DFT code, r²SCAN single point with band energies (10 atoms, 100 k-points, bands at 4 k-points): 10 s on 4 vCPUs (AMD EPYC).", "Our DFT code, r²SCAN DFPT Γ-point phonons, permittivity and Born charges with their ground state (10 atoms, 72 k-points, further k-points of its own for the field's response): 42 s on 16 vCPUs (AMD EPYC).", "pydefect, finite-size charge corrections, 43 runs: 2 to 4 s each on 4 vCPUs, summing to 98 s.", "Its runs, timed or not, include those on the perfect crystal, and the semilocal search for the defect's structures."]}}